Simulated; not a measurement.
{"formula": "Ca2MnTcN4", "space_group": "Pmmn", "property": "orbital make-up of the electronic states", "method": {"name": "r²SCAN, with Löwdin's projections of the states", "program": "our DFT code", "known_error": "In our tests on 61 crystals, our DFT code and VASP agreed within 0.05 eV on a centre and 1 point on a share nine times in ten, but another choice of orbitals often changes a share by 10 to 60% of itself, and typically moves a centre by 0.1 eV, or by 0.3 for an early metal's d and 0.7 for a metal's p."}, "notes": ["Our DFT code projects the states on free atoms' orbitals, made orthogonal by Löwdin's method, and our own script averages over energy, so counts and shares are approximate.", "A shell's centre is the mean energy of the middle 80% of its filled states, over all its element's atoms, and its marks are the means around their 10% and 90% points. Its count includes its share of the bonds, so a formally empty shell has one too.", "What a shell has below the lowest energy that is counted, as in the 2s bands of N, O and F, is left out, so its count can be short.", "Energies are from the valence-band top, and states are counted down to −12 eV. A shell may have gaps between its marks, so its centre is a mean and needn't be a level. Weight in a distant band can pull a mark far out, and the centre too.", "The shares of the highest filled and the lowest empty state are means over any states that are degenerate with them. Those within 0.3 eV can differ, since a flatter band nearby can outweigh that state.", "The rest of the states lies in shells that aren't named, such as most elements' outer s, or in no orbital, as between the atoms. Most metals' empty p shells aren't projected on, so their neighbours' counts and shares take in part of that weight.", "The empty d shell of Ca is projected on for the shares, and not for the counts.", "The d shell of Ca is wide enough to take in part of the neighbours' states, so its weight in the filled states can be too high.", "The remaining notes are on the crystal's structure and ground state.", "r²SCAN can choose the wrong magnetic order, or give one to a crystal that really has none."], "caution": "The crystal's structure or ground state is in some doubt; see the notes after the results.", "structure": {"origin_choice": 2, "cell": {"a": 5.629, "b": 6.861, "c": 5.809}, "sites": [["Ca", "4e", 0.25, 0.4977, 0.2195], ["Mn", "2a", 0.25, 0.25, 0.7709], ["Tc", "2b", 0.25, 0.75, 0.7764], ["N", "4e", 0.25, -0.0175, 0.6274], ["N", "4f", -0.0047, 0.25, 1.0022]], "relaxed_in": "r²SCAN", "starting_structure": "a calculated one from the Alexandria database"}, "values": {"filled_shells": {"Mn 3d": {"electrons_per_atom": 5.3, "centre_eV": -3.46, "lower_mark_eV": -6.0, "upper_mark_eV": -1.4}, "Tc 4d": {"electrons_per_atom": 4.9, "centre_eV": -5.56, "lower_mark_eV": -6.8, "upper_mark_eV": -1.6}, "N 2p": {"electrons_per_atom": 4.3, "centre_eV": -4.44, "lower_mark_eV": -6.5, "upper_mark_eV": -2.0}}, "shares_within_0.3_eV_of_the_valence_band_top_percent": {"N 2p": 36, "Tc 4d": 35, "Ca 3d": 10, "Mn 3d": 9, "the rest": 10}, "shares_within_0.3_eV_of_the_conduction_band_bottom_percent": {"Tc 4d": 36, "N 2p": 25, "Mn 3d": 18, "Ca 3d": 9, "the rest": 12}, "shares_of_the_highest_filled_state_percent": {"N 2p": 41, "Tc 4d": 37, "Ca 3d": 9, "Mn 3d": 5, "the rest": 7}, "shares_of_the_lowest_empty_state_percent": {"Tc 4d": 39, "N 2p": 22, "Mn 3d": 14, "Ca 3d": 9, "the rest": 17}}, "ground_state": {"method": "r²SCAN", "program": "our DFT code", "energy_above_hull_meV_per_atom": 29, "magnetic_order": "antiferromagnetic"}, "notes_on_the_results": {"notes": ["The remaining notes are on the crystal's structure and ground state.", "Calculated moments can open a gap as narrow as this crystal's in one that is really a metal, as r²SCAN's do in TaSe₂, though a real gap may also be wider."]}, "run_times": {"this_property": ["Our DFT code, r²SCAN single point with density of states, 2 runs (16 atoms, 5×5×5 k-mesh, 800-point k-mesh for the density of states, spin-polarised): 1.9 to 2.8 min each on 16 vCPUs (Intel Xeon).", "Of these, the runs added for the analysis of the shells (methods run: r²SCAN) used 30 vCPU-minutes.", "Of these, the runs added for the analysis of the band edges (methods run: r²SCAN) used 45 vCPU-minutes.", "A calculation may also rest on runs that weren't added for it."]}}